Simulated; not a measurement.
{"formula": "Ga4Sb3As", "space_group": "I-42m", "property": "spin–orbit splittings at the band edges", "method": {"name": "r²SCAN with spin–orbit coupling", "program": "dft", "known_error": "In our tests on 11 semiconductors with no atom heavier than tellurium, r²SCAN's split-off energies were typically 5% under the measured ones (in Carrier and Wei, arXiv:cond-mat/0403409), while its gaps are usually too narrow, and its spin splittings have had only one test against measurement (Sakano et al., arXiv:1205.3005)."}, "notes": ["The bands, and so the gap, were made self-consistent with spin–orbit coupling, with no atom moved.", "The remaining notes are on the crystal's structure and ground state.", "Without spin–orbit coupling, a narrow gap in r²SCAN+rVV10 of a compound of Sb, Te, Hg or Tl can be too wide as well as too narrow.", "With spin–orbit coupling a gap in r²SCAN+rVV10 is usually too narrow, so it needn't be nearer the real one than the gap without."], "structure": {"cell": {"a": 5.992, "c": 11.967}, "sites": [["Ga", "8i", 0.2371, 0.2371, 0.3794], ["Sb", "2a", 0, 0, 0], ["Sb", "4d", 0, 0.5, 0.25], ["As", "2b", 0, 0, 0.5]], "relaxed_in": "r²SCAN+rVV10", "starting_structure": "a calculated one from the Open Quantum Materials Database"}, "values": {"r²SCAN_gap_without_the_coupling_eV": 0.52, "r²SCAN_gap_with_the_coupling_eV": 0.33, "valence_top_at": "Γ", "conduction_bottom_at": "Γ", "valence_split_off_energy_eV": 0.61, "valence_spin_splitting_meV": 0, "valence_spin_splitting_coefficient_α_eV_Å": "under 0.05", "conduction_spin_splitting_meV": 0, "conduction_spin_splitting_coefficient_α_eV_Å": "under 0.05"}, "measured": ["Measured on GaAs0.25Sb0.75 (alloy, F-43m): band gap 0.68 eV (polycrystal, 300 K, optical)."], "ground_state": {"method": "r²SCAN+rVV10", "program": "dft", "energy_above_hull_meV_per_atom": 15, "magnetic_order": "none"}, "notes_on_the_results": {"notes": ["Without the coupling, the valence edge at Γ has three levels within 3.2 meV. With it, the second pair of levels there lies 8.4 meV lower than the first, and the third 617 meV lower. That fits one threefold level which the crystal field has split, with a split-off energy of 613 meV, though the levels' orbitals weren't examined.", "Without the coupling, the conduction edge isn't a threefold level that lies clear of the other bands, so it gets no split-off energy.", "Spins at the valence edge: the band's two branches lie within 1 meV of each other. Near Γ they have no splitting that is linear in k, or one with a coefficient under 0.05 eV Å.", "Spins at the conduction edge: the band's two branches lie within 1 meV of each other. Near Γ they have no splitting that is linear in k, or one with a coefficient under 0.05 eV Å."]}, "run_times": {"this_property": ["r²SCAN single point, 2 runs (8 atoms): 4 s (75 k-points) and 8 s (200 k-points) on 4 vCPUs (AMD EPYC).", "r²SCAN single point with band energies, 2 runs (8 atoms, 147 k-points): 11 s (bands at 3 k-points) and 22 s (bands at 70 k-points) on 4 vCPUs (AMD EPYC).", "r²SCAN+SOC single point with band energies (8 atoms, 75 k-points, with a search for the band edges): 2.0 min on 16 vCPUs (Intel Xeon).", "Together these used 35 vCPU-minutes."]}}